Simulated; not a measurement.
{"formula": "La3Pd4Sn4", "space_group": "Immm", "property": "relaxed structure and formation energy", "method": {"name": "r²SCAN", "program": "dft", "known_error": "On alloys and other crystals with few anions or none in our tests, it missed measured formation enthalpies by 0.05 eV per atom and volumes by 1.5% on average. Its competing phases and elements may have used any of our builds. Put on one zero, their energies agreed within 0.13 meV per atom in nine of ten, but about one magnetic run in fifty ended in another state."}, "notes": ["A learned potential took the relaxation's first steps, and DFT finished it. No distortion of lower symmetry was looked for, except any that an order of spins or orbitals brings, so the crystal may be unstable against one.", "The values with spin–orbit coupling rest on a further run, with no atom moved. All the others leave it out.", "The hull is built from a list of measured and predicted phases of these elements, in the same method. Most of those were relaxed by a learned potential and then loosely by DFT, which in a few left the potential's cell as it was.", "In our tests the cohesive energies of 22 transition metals missed by 0.4 eV per atom on average, and a compound carries its elements' errors in proportion.", "The states at the Fermi level are averaged over about 0.1 eV.", "A label such as La1 counts that element's sites, in the structure's order.", "The formation energy is relative to double hcp La, fcc Pd (ferromagnetic in r²SCAN, unlike the real metal; the moments lower that metal by about 10 meV per Pd atom) and grey Sn.", "r²SCAN puts grey tin, the reference for Sn, about 0.1 eV per atom too far below white tin, the metal (against the real difference in Mehl et al., arXiv:2010.07168). So a metal's formation energy can be about 0.1 eV too high for each Sn atom, as our fit to measured intermetallics also finds, with a wide scatter. That changes its energy above the hull only where elemental Sn is a competing phase."], "structure": {"cell": {"a": 4.422, "b": 7.494, "c": 15.528}, "sites": [["La", "2a", 0, 0, 0], ["La", "4j", 0.5, 0, 0.3797], ["Pd", "4h", 0, 0.196, 0.5], ["Pd", "4i", 0, 0, 0.2183], ["Sn", "8l", 0, 0.3016, 0.3312]], "relaxed_in": "r²SCAN", "before_relaxation": {"source": "a calculated one from the Alexandria database", "space_group": "Immm", "cell": {"a": 4.45, "b": 7.536, "c": 15.538}, "sites": [["La", "2a", 0, 0, 0], ["La", "4j", 0.5, 0, 0.3793], ["Pd", "4h", 0, 0.1941, 0.5], ["Pd", "4i", 0, 0, 0.2175], ["Sn", "8l", 0, 0.3006, 0.3313]]}}, "values": {"formation_energy_eV_per_atom": -0.844, "energy_above_hull_meV_per_atom": 84, "cohesive_energy_eV_per_atom": 4.59, "band_gap_eV": 0.0, "states_at_fermi_level_per_eV_per_atom": 0.62, "unenhanced_sommerfeld_coefficient_mJ_per_K2_per_mol_of_atoms": 1.46, "density_g_per_cm3": 8.5, "volume_Å3_per_atom": 23.39, "magnetic_order": "none", "formation_energy_with_spin_orbit_eV_per_atom": -0.842, "band_gap_with_spin_orbit_eV": 0.0, "states_at_fermi_level_with_spin_orbit_per_eV_per_atom": 0.63, "dimensions_of_bonding": 3, "is_polar": false, "nearest_neighbours_Å": {"Pd–Sn": 2.74, "La–Pd": 3.17}, "neighbours": {"La1": "6 Pd (4 at 3.17 and 2 at 3.39 Å) and 8 Sn at 3.74 Å", "La2": "6 Pd (4 at 3.25 and 2 at 3.34 Å), 6 Sn (4 at 3.25 and 2 at 3.60 Å) and 1 La at 3.74 Å", "Pd1": "2 Sn at 2.74 Å, 1 Pd at 2.94 Å and 6 La (2 at 3.17 and 4 at 3.25 Å)", "Pd2": "6 Sn (4 at 2.77 and 2 at 2.86 Å) and 3 La (2 at 3.34 and 1 at 3.39 Å)", "Sn": "4 Pd (1 at 2.74, 2 at 2.77 and 1 at 2.86 Å), 1 Sn at 2.97 Å and 5 La (2 at 3.25, 1 at 3.60 and 2 at 3.74 Å) [2 more Sn at 3.44 Å]"}, "lowest_mixture_of_other_formulas": [{"formula": "LaPdSn", "space_group": "P-62m", "share_of_atoms": 0.545, "formation_energy_eV_per_atom": -0.985, "structure_is_from": "the Materials Project"}, {"formula": "LaPd2Sn2", "space_group": "P4/nmm", "share_of_atoms": 0.455, "formation_energy_eV_per_atom": -0.861, "structure_is_by_analogy": true}], "energy_above_that_mixture_meV_per_atom": 84}, "notes_on_the_results": {"notes": ["Another structure of this formula, one built by analogy with a form of La₃Pd₄Ge₄, in space group Immm too but with its atoms arranged differently, lies 49 meV per atom below the crystal. That structure has a formation energy of −0.893 eV per atom and 24.7 Å³ per atom, and is listed with 11 atoms in its primitive cell. On its own mesh of k-points, that structure's gap is zero in r²SCAN.", "No lower state came from starting with parallel or opposed spins."]}, "run_times": {"relaxation_and_ground_state": ["The learned potential PET-MAD, first guess at the structure, which DFT may not use (11 atoms): 9 s on 4 vCPUs (AMD EPYC).", "r²SCAN single point, 8 runs (11 atoms): from 14 s (135 k-points, light settings) to 52 s (135 k-points, spin-polarised, light settings) on 4 vCPUs (Intel Xeon), summing to 4.2 min.", "r²SCAN single point, 4 runs: from 26 s (11 atoms, 432 k-points) to 63 s (22 atoms, 64 k-points, spin-polarised, light settings) on 16 vCPUs (Intel Xeon), summing to 2.8 min.", "r²SCAN relaxation (11 atoms, 160 k-points, 5 steps): 12 s on 16 vCPUs (Intel Xeon).", "r²SCAN single point with band energies (11 atoms, 200 k-points, bands at 175 k-points): 30 s on 16 vCPUs (Intel Xeon).", "r²SCAN single point with density of states (11 atoms, 80 k-points, 640-point k-mesh for the density of states): 18 s on 16 vCPUs (Intel Xeon).", "r²SCAN+SOC single point with density of states (11 atoms, 80 k-points, 640-point k-mesh for the density of states): 59 s on 16 vCPUs (Intel Xeon).", "Together these used 94 vCPU-minutes."]}}